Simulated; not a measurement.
{"formula": "Mg3Zn3As4", "space_group": "Cm", "property": "Bader charges", "method": {"name": "r²SCAN, with Bader's analysis of the density", "program": "our DFT code", "known_error": "In our tests on over 100 crystals, our DFT code's and VASP's mean charges of an element differed by 0.01 e in the median, and by about 0.3 e at most, in perchlorates, where our DFT code's match a calculation with all the electrons."}, "notes": ["Sites are numbered by element in the order of the structure's list, and are given only where an element's atoms differ by 0.05 e or more.", "A Bader charge is not an oxidation state: in a salt it's usually smaller, and in an alloy it also counts how the atoms share the space.", "Our own script averages the atoms' charges, and gives any maximum of the density on a bond between two like atoms of a non-metal or metalloid to those atoms."], "values": {"mean_charges_e": {"Mg": 1.61, "Zn": 0.58, "As": -1.64}, "charges_of_unlike_sites_e": {"Zn1": 0.61, "Zn2": 0.53, "Zn3": 0.59, "As1": -1.41, "As2": -1.67, "As3": -1.71, "As4": -1.75}, "mean_basin_volumes_Å3": {"Mg": 6.8, "Zn": 16.8, "As": 36.8}}, "structure": {"cell": {"a": 14.36, "b": 4.204, "c": 7.336, "beta": 99.7}, "sites": [["Mg", "2a", 0, 0, 0], ["Mg", "2a", 0.1414, 0, 0.3917], ["Mg", "2a", 0.4977, 0, 0.5275], ["Zn", "2a", 0.3528, 0, 0.1363], ["Zn", "2a", 0.6594, 0, 0.8981], ["Zn", "2a", 0.848, 0, 0.6285], ["As", "2a", 0.1819, 0, 0.0656], ["As", "2a", 0.4167, 0, 0.8217], ["As", "2a", 0.6788, 0, 0.5797], ["As", "2a", 0.9277, 0, 0.3213]], "relaxed_in": "r²SCAN", "starting_structure": "a calculated one from the Alexandria database"}, "ground_state": {"method": "r²SCAN", "program": "our DFT code", "energy_above_hull_meV_per_atom": 69, "magnetic_order": "none"}, "notes_on_the_results": {"notes": ["The remaining notes are on the crystal's structure and ground state.", "At its size, the gap in r²SCAN is typically 20 to 40% too narrow, by our tests, and can be under half the real one."]}, "run_times": {"this_property": ["Our DFT code, r²SCAN single point with Bader charges (10 atoms, 200 k-points): 39 s on 4 vCPUs (AMD EPYC)."]}}